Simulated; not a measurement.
{"formula": "Pt2Ag7Au2", "space_group": "C2/m", "property": "relaxed structure and formation energy", "method": {"name": "r²SCAN", "program": "dft", "known_error": "On alloys and other crystals with few anions or none in our tests, it missed measured formation enthalpies by 0.05 eV per atom and volumes by 1.5% on average. Its competing phases and elements may have used any of our builds. Put on one zero, their energies agreed within 0.13 meV per atom in nine of ten, but about one magnetic run in fifty ended in another state."}, "notes": ["A learned potential took the relaxation's first steps, and DFT finished it. No distortion of lower symmetry was looked for, except any that an order of spins or orbitals brings, so the crystal may be unstable against one.", "The values with spin–orbit coupling rest on a further run, with no atom moved. All the others leave it out.", "The hull is built from a list of measured and predicted phases of these elements, in the same method. Most of those were relaxed by a learned potential and then loosely by DFT, which in a few left the potential's cell as it was.", "In our tests the cohesive energies of 22 transition metals missed by 0.4 eV per atom on average, and a compound carries its elements' errors in proportion.", "The states at the Fermi level are averaged over about 0.1 eV.", "A label such as Ag1 counts that element's sites, in the structure's order.", "The formation energy is relative to fcc Pt, fcc Ag and fcc Au.", "Our list of phases has no other structure of this formula, so none was compared."], "structure": {"cell": {"a": 7.343, "b": 7.78, "c": 6.918, "beta": 101.19}, "sites": [["Pt", "4g", 0, 0.3232, 0], ["Ag", "2c", 0, 0, 0.5], ["Ag", "4i", 0.1519, 0, 0.9163], ["Ag", "8j", 0.2325, 0.3159, 0.7057], ["Au", "4i", 0.3915, 0, 0.6445]], "relaxed_in": "r²SCAN", "before_relaxation": {"source": "a calculated one from the Alexandria database", "space_group": "C2/m", "cell": {"a": 7.43, "b": 7.864, "c": 6.98, "beta": 101.24}, "sites": [["Pt", "4g", 0, 0.3233, 0], ["Ag", "2c", 0, 0, 0.5], ["Ag", "4i", 0.1528, 0, 0.9176], ["Ag", "8j", 0.2312, 0.3151, 0.7056], ["Au", "4i", 0.3919, 0, 0.6451]]}}, "values": {"formation_energy_eV_per_atom": 0.022, "energy_above_hull_meV_per_atom": 91, "cohesive_energy_eV_per_atom": 3.46, "band_gap_eV": 0.0, "states_at_fermi_level_per_eV_per_atom": 0.29, "unenhanced_sommerfeld_coefficient_mJ_per_K2_per_mol_of_atoms": 0.69, "density_g_per_cm3": 13.18, "volume_Å3_per_atom": 17.62, "magnetic_order": "none", "formation_energy_with_spin_orbit_eV_per_atom": 0.031, "band_gap_with_spin_orbit_eV": 0.0, "states_at_fermi_level_with_spin_orbit_per_eV_per_atom": 0.32, "dimensions_of_bonding": 3, "is_polar": false, "nearest_neighbours_Å": {"Ag–Ag": 2.71, "Pt–Pt": 2.75, "Pt–Ag": 2.76, "Ag–Au": 2.79, "Au–Au": 2.79}, "neighbours": {"Pt": "1 Pt at 2.75 Å, 8 Ag (2 at 2.76, 4 at 2.86 and 2 at 2.90 Å) and 2 Au at 2.80 Å", "Ag1": "2 Au at 2.85 Å and 10 Ag (2 at 2.88, 4 at 3.00 and 4 at 3.17 Å) [distorted icosahedron]", "Ag2": "8 Ag (6 at 2.71 to 2.97 and 2 at 3.45 Å), 1 Au at 2.81 Å and 4 Pt at 2.86 Å", "Ag3": "2 Pt at 2.76 and 2.90 Å, 3 Au (1 at 2.79, 1 at 2.81 and 1 at 2.84 Å) and 7 Ag at 2.87 to 3.45 Å", "Au": "1 Au at 2.79 Å, 8 Ag at 2.79 to 2.85 Å and 2 Pt at 2.80 Å"}, "lowest_mixture_of_other_formulas": [{"formula": "Ag3Au", "space_group": "Pm-3m", "share_of_atoms": 0.509, "formation_energy_eV_per_atom": -0.059, "structure_is_from": "the Materials Project"}, {"formula": "PtAg", "space_group": "R-3m", "share_of_atoms": 0.364, "formation_energy_eV_per_atom": -0.082, "structure_is_from": "the Materials Project"}, {"formula": "Ag4Au3", "space_group": "Immm", "share_of_atoms": 0.127, "formation_energy_eV_per_atom": -0.074, "structure_is_from": "Alexandria"}], "energy_above_that_mixture_meV_per_atom": 91}, "notes_on_the_results": {"notes": ["No lower state came from starting with parallel spins."]}, "run_times": {"relaxation_and_ground_state": ["The learned potential PET-MAD, first guess at the structure, which DFT may not use (11 atoms): 14 s on 4 vCPUs (AMD EPYC).", "r²SCAN single point, 2 runs (11 atoms): 26 s (192 k-points, light settings) and 35 s (50 k-points, spin-polarised) on 4 vCPUs (Intel Xeon).", "r²SCAN single point, 3 runs (11 atoms): from 17 s to 26 s (both of those: 192 k-points, spin-polarised, light settings) on 16 vCPUs (Intel Xeon), summing to 64 s.", "r²SCAN relaxation, 2 runs (11 atoms, 5 steps): 8 s (192 k-points) and 42 s (486 k-points) on 16 vCPUs.", "r²SCAN single point with band energies (11 atoms, 256 k-points, bands at 327 k-points): 13 s on 16 vCPUs (AMD EPYC).", "r²SCAN single point with density of states (11 atoms, 96 k-points, 768-point k-mesh for the density of states): 23 s on 16 vCPUs (Intel Xeon).", "r²SCAN+SOC single point with density of states (11 atoms, 96 k-points, 768-point k-mesh for the density of states): 28 s on 16 vCPUs (AMD EPYC).", "Together these used 52 vCPU-minutes."]}}